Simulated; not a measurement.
{"formula": "Sr2AlTaO6", "space_group": "Fm-3m", "property": "large polarons", "method": {"name": "r²SCAN, by Fröhlich's model and Feynman's solution of it, from the band masses, the Born charges and the vibrations at Γ", "program": "dft", "known_error": "In our tests on six simple semiconductors and halides, the electrons' coupling lay within 20% of the value that follows from measurements in five (listed by Devreese, arXiv:cond-mat/0004497) and was half of it in CuCl (whose measured phonon we took from memory), and holes, edges of d or f bands and compounds of Pb, Bi or Po weren't tested."}, "notes": ["Spin–orbit coupling is left out. Where the edge is made of the p, d or f levels of Ta, it can change a mass severalfold, and the other values change with the mass.", "Masses are in electron masses, at the polar phonons' energy from each band edge, and α is the Fröhlich coupling. The model leaves out short-range forces, which can trap a carrier whatever its α.", "The remaining notes are on the crystal's structure and ground state.", "In a wide-gap oxide of Ti, V, Nb, Ta, Mo or W, the gap in r²SCAN is typically 0 to 15% below the measured edge of absorption, by our tests.", "With spin–orbit coupling a gap in r²SCAN is usually too narrow, so it needn't be nearer the real one than the gap without."], "caution": "Some of these results are doubtful; see the notes after them.", "structure": {"cell": {"a": 7.787}, "sites": [["Sr", "8c", 0.25, 0.25, 0.25], ["Al", "4a", 0, 0, 0], ["Ta", "4b", 0.5, 0.5, 0.5], ["O", "24e", 0.2457, 0, 0]], "relaxed_in": "r²SCAN", "starting_structure": "a calculated one from the Materials Cloud three-dimensional crystals database, as copied in the data set Massive Atomic Diversity"}, "values": {"electron_frohlich_coupling": 2.88, "electron_polaron_binding_meV": 225, "electron_polaron_mass_m_e": 1.9, "hole_frohlich_coupling": 3.62, "hole_polaron_binding_meV": 286, "hole_polaron_mass_m_e": 4.1, "mean_longitudinal_polar_phonon_meV": 75}, "ground_state": {"method": "r²SCAN", "program": "dft", "energy_above_hull_meV_per_atom": 0, "magnetic_order": "none"}, "notes_on_the_results": {"notes": ["ε∞ is 4.02 and ε₀ is 23.3, and 1/ε∞ − 1/ε₀, as a mean over directions, is 0.206. The longitudinal polar modes that screen most lie between 47 and 96 meV.", "Electrons, at Γ: the conductivity mass is 0.99, and α uses ⟨√m⟩² = 1.0, over 3 bands. Summed over the polar modes, α is 2.88, and with a mean phonon of 75 meV the length √(ħ/2mω) is 7.0 Å. The polaron is bound by 225 meV, and its mass is 1.9. The bands' mixing, which is left out, would make the polaron heavier. By direction and band, the masses run from about 0.62 to 4.1 or more, so one mass stands for them only roughly.", "Holes, at Γ: the conductivity mass is 1.7, and α uses ⟨√m⟩² = 1.6, over 3 bands. Summed over the polar modes, α is 3.62, and with a mean phonon of 75 meV the length √(ħ/2mω) is 5.6 Å. The polaron is bound by 286 meV, and its mass is 4.1. The bands' mixing, which is left out, would make the polaron heavier. By direction and band, the masses run from about 0.81 to 10 or more, so one mass stands for them only roughly. So heavy a carrier, with so short a length, may really be a small polaron, which this model doesn't describe."]}, "run_times": {"this_property": ["r²SCAN DFPT Γ-point phonons, permittivity and Born charges with their ground state (10 atoms, 4×4×4 k-mesh, 4×4×4 k-mesh for the density and further k-points of its own for the field's response): 31 s on 4 vCPUs (AMD EPYC).", "r²SCAN single point with band energies (10 atoms, 4×4×4 k-mesh, bands at 49 k-points): 8 s on 4 vCPUs (AMD EPYC).", "Together these used 2.6 vCPU-minutes."]}}